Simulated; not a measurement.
{"step": "Mo(CO)6* + O* → Mo(CO)5* + CO2*", "face": "Mo(110)", "about": "Part of a network of reactions for the thermal atomic layer deposition of Mo on itself. The slab was cut from the crystal at rev-vdW-DF2's lattice (a = 3.149 Å), and is 6.7 Å thick, with its lowest 50% of atoms held. In rev-vdW-DF2's tests of this slab with Cl, CO and an adatom, a finer k-mesh than the energies' moved an energy of adsorption by up to 0.03 eV (1.5%), a wider cell (where the site was the same) by 0.02 eV (0.8%), and more held layers by 0.02 eV (0.9%), where the percentages are of those energies' mean size. ", "method": "Plane-wave PAW DFT in our DFT code. rev-vdW-DF2 made the structures and vibrations, from starts that learned potentials proposed, and r²SCAN+rVV10, optB88-vdW and RPBE are single points on those structures. optB88-vdW is close kin to rev-vdW-DF2, so their agreement shows little, and RPBE has no dispersion, so it binds large fragments too weakly. A star marks what is adsorbed. Each fragment is alone in its cell on a clean face, where a film that grows is crowded and rough. Energies are electronic, with no zero-point energy unless they say so. The slab is Mo100, with its lowest 50 atoms held, in a cell of 1.75 nm² by 25 Å, with a dipole correction. Its k-mesh is 2×2 shifted for structures and 3×3 for energies, which are extrapolated from a Gaussian smearing of 0.2 eV. Each energy had a search for lower electronic states. rev-vdW-DF2's also tested for a magnet, and the other methods have spin only where it found one. Wavenumbers are with the slab held still, so by the reduced mass the stretch of a bond to one of its atoms is too low, by up to about half where that atom is much the lighter. Reactants and products are each at their lowest found, and apart, from runs that aren't among those timed here. For a metal complex that any cycle doses, a whole silane, H2, O2, O3 and N2O, that is only among the forms in which it lands from the gas. Atoms count as bonded within 1.22 times the sum of their covalent radii plus 0.1 Å, and hollows of different stacking aren't told apart.", "search": "The learned potential PET-MAD began 36 scans and 80 guesses with the bonds half made, and refined the lowest, which it also tried at 24 other places. Another learned potential climbed from 32 copies of the lowest tops. DFT tried 2 of the lowest paths, and a lower one may exist. Moves between sites and conformers are taken to be faster than the step. One calculator jumped between all these structures, which is the likely cause of any warning on its trajectory's energy.", "known_errors": ["Against 15 barriers of small molecules on Ru, Rh, Ir and NiAl, derived from measurements (three are those of functionals that match molecular beams, one of them RPBE), the mean absolute error was 0.41 eV (46% of the mean size) in rev-vdW-DF2, 0.50 (55%) in r²SCAN+rVV10, 0.35 (39%) in optB88-vdW and 0.16 (18%) in RPBE. On average rev-vdW-DF2 put the 7 from the gas 0.56 eV (77%) too low, the 5 splittings on the surface 0.29 eV (31%) too low and the 3 recombinations 0.28 eV (22%) too high. In rev-vdW-DF2, 29 differences between them of over 0.2 eV (0.87 on average) were 58% off, and 86% had the right sign. So rev-vdW-DF2 missed our pass mark (0.2 eV and 25%, with differences under 50% off and 85% right in sign). RPBE met it. Trends between faces are barely tested. No measured case had a halogen, a precursor or a large ligand, or was on Mo or a silicide.", "In all 26 whole reactions that were checked against tabulated enthalpies (of metal halides, carbonyls and RuO₄), all four methods put the way from the gaseous precursor to the film too far uphill, by a mean 1.6 to 1.9 eV a molecule (47% to 57% of the mean size). Their spread doesn't show this error, and how it's shared among the steps is unknown.", "A random 162 steps were searched again on PET-MAD alone, about three times as hard and from another seed. In rev-vdW-DF2 its top was over 0.1 eV lower (about 14% of a typical barrier) in 24, and that much higher in 11. Only 10 of the lower ones were converged saddles that lead to the products, and those were at most 0.5 eV lower.", "As a test of the program alone, VASP made r²SCAN+rVV10 single points on the same structures for 1099 steps of smaller fragments without spin. Its barriers differed from our DFT code's by a mean 0.004 eV (0.6% of their mean size), and by at most 0.03."], "outcome": "The top is a saddle that was converged on DFT's forces, with a negative curvature along its mode. DFT relaxations from its two sides gave the structures before and after it. Those could stop at 0.05 eV/Å, so either may be a shelf and no true minimum.", "top_above_the_reactants_eV": {"rev-vdW-DF2": 1.72, "r²SCAN+rVV10": 1.87, "optB88-vdW": 1.68, "RPBE": 1.51, "range": "0.36 eV, 21% of their mean size (0.19 eV without RPBE)"}, "reaction_energy_eV": {"rev-vdW-DF2": 0.05, "r²SCAN+rVV10": -0.01, "optB88-vdW": 0.17, "RPBE": 0.32, "range": "0.33 eV, 240% of their mean size (0.18 eV without RPBE)", "signs": "too near zero to tell"}, "rates": {"about": "By transition-state theory, at kT/h over the highest in free energy of the top and the two sides, with no tunnelling, diffusion or count of equivalent paths. Where two fragments meet, a constant is per site, and is to be multiplied by both coverages. The adsorbate's atoms vibrate harmonically on a rigid slab, with imaginary modes and those under 50 cm⁻¹ raised to that, which understates the entropy of what is loosely bound.", "°C": [200, 300, 400], "forward": {"rev-vdW-DF2_zero_point_change_to_the_top_eV": 0.0, "rev-vdW-DF2_prefactor_over_the_top_at_300_°C_per_s": "3.2e+13", "log10_rate_constant_per_s": {"rev-vdW-DF2": [-4.8, -1.6, 0.7], "r²SCAN+rVV10": [-6.4, -2.9, -0.4], "optB88-vdW": [-4.4, -1.2, 1.0], "RPBE": [-2.5, 0.3, 2.3], "range": [3.9, 3.2, 2.7], "range_without_RPBE": [2.0, 1.7, 1.4]}}, "backward": {"rev-vdW-DF2_zero_point_change_to_the_top_eV": 0.04, "rev-vdW-DF2_prefactor_over_the_top_at_300_°C_per_s": "2.3e+14", "log10_rate_constant_per_s": {"rev-vdW-DF2": [-4.0, -0.7, 1.6], "r²SCAN+rVV10": [-6.1, -2.5, 0.0], "optB88-vdW": [-2.1, 0.8, 2.8], "RPBE": [1.2, 3.6, 5.2], "range": [7.3, 6.1, 5.2], "range_without_RPBE": [4.0, 3.3, 2.8]}}}, "in_rev-vdW-DF2": {"apart": {"Mo(CO)6*": "Mo to 4 Mo; C to 3 Mo (×3); O to 1 Mo; O to 2 Mo; O to 3 Mo", "O*": "O to 3 Mo", "Mo(CO)5*": "Mo to 4 Mo; C to 3 Mo (×4); O to 1 Mo; O to 2 Mo", "CO2*": "O to 2 Mo (×2); C to 2 Mo"}, "along_the_path": {"before": {"eV_against_the_top_on_the_structures_mesh": -1.45, "parting_Mo1–C6_Å": 2.31, "forming_C6–O14_Å": 2.81, "bonded": "Mo to 4 Mo; C to 3 Mo (×3); O to 2 Mo; O to 1 Mo (×2); O to 3 Mo"}, "top": {"eV_against_the_top_on_the_structures_mesh": 0.0, "parting_Mo1–C6_Å": 3.3, "forming_C6–O14_Å": 1.74, "bonded": "Mo to 4 Mo; C to 3 Mo (×3); O to 2 Mo (×2); O to 1 Mo (×2)"}, "after": {"eV_against_the_top_on_the_structures_mesh": -0.3, "parting_Mo1–C6_Å": 3.46, "forming_C6–O14_Å": 1.37, "bonded": "Mo to 4 Mo; C to 3 Mo (×3); O to 2 Mo (×2); O to 1 Mo (×2)"}}, "at_the_top": {"bonds_to_the_slab_Å": {"Mo1–Mo(s)": [2.63, 3.01, 3.12, 3.3], "C4–Mo(s)": [2.05, 2.28, 2.36], "O5–Mo(s)": [2.14, 2.27], "C6–Mo(s)": [2.08, 2.32, 2.65], "O7–Mo(s)": [2.4], "C8–Mo(s)": [2.19, 2.31, 2.59], "O9–Mo(s)": [2.18], "O14–Mo(s)": [2.04, 2.1]}, "own_bonds_Å": {"Mo1–C2": 2.06, "C2–O3": 1.15, "Mo1–C4": 2.26, "C4–O5": 1.36, "C6–O7": 1.22, "Mo1–C8": 2.15, "C8–O9": 1.26, "Mo1–C10": 2.0, "C10–O11": 1.15, "Mo1–C12": 2.04, "C12–O13": 1.15, "C6–O14": 1.74}, "bader_charge_e": -3.27, "bader_charges_e": {"Mo1": 1.14, "C2": 0.84, "O3": -1.1, "C4": -0.22, "O5": -1.07, "C6": 0.63, "O7": -1.13, "C8": 0.13, "O9": -1.1, "C10": 0.87, "O11": -1.09, "C12": 0.85, "O13": -1.09, "O14": -0.94}, "work_function_eV": {"clean": 4.84, "with_it": 5.26}, "d_band_centre_of_the_bonded_atoms_when_clean_eV": -0.2, "largest_move_of_a_slab_atom_Å": 0.16, "wavenumbers_cm-1": "382i 41 44 51 68 75 76 84 109 117 124 158 175 222 251 258 273 309 320 330 359 372 377 386 400 407 420 423 438 441 463 475 501 524 542 604 1039 1364 1546 1969 1974 2006", "structure_Å": "Mo1 0.00 0.00 2.32; C2 0.20 -1.87 3.18; O3 0.31 -2.87 3.73; C4 2.06 -0.19 1.40; O5 3.36 -0.08 1.77; C6 -2.47 -2.08 1.62; O7 -3.45 -1.98 2.34; C8 -0.42 2.02 1.73; O9 -0.71 3.16 2.20; C10 1.11 0.77 3.80; O11 1.78 1.27 4.59; C12 -1.67 0.30 3.46; O13 -2.56 0.51 4.15; O14 -1.82 -3.68 1.52; Mo(s) -1.30 -1.44 0.03; Mo(s) -2.15 1.07 0.06; Mo(s) 1.41 -1.56 0.02; Mo(s) 0.65 1.14 0.04; Mo(s) 3.28 1.17 0.03; Mo(s) 4.20 -1.43 0.15; Mo(s) -3.14 -4.09 0.03; Mo(s) -4.11 -1.43 0.11; Mo(s) -0.37 3.66 0.10; Mo(s) -0.37 -4.10 0.06"}}, "notes": ["Whatever has over nine atoms other than H is in a wider cell than the rest. Each energy is taken against its own cell's clean slab."], "run_times": ["a search for a fragment's poses with the learned potential PET-MAD (113 atoms): 598 s on 16 vCPUs (AMD EPYC).", "a search for a step's saddles with the learned potential PET-MAD (114 atoms): 3,506 s on 16 vCPUs (AMD EPYC).", "rev-vdW-DF2 search for a saddle and its ends in our DFT code, with the learned potential PET-MAD choosing the steps, 2 runs (114 atoms): 1,052 to 8,688 s each on 16 vCPUs (AMD EPYC).", "rev-vdW-DF2 relaxation of a slab in our DFT code (100 atoms): 112 s on 16 vCPUs (AMD EPYC).", "rev-vdW-DF2 single point on a slab in our DFT code, with a search for lower electronic states, 3 runs (100 to 114 atoms): 64 to 715 s each on 16 vCPUs (AMD EPYC).", "r²SCAN+rVV10 single point on a slab in our DFT code, with a search for lower electronic states, 2 runs (100 to 114 atoms): 253 to 334 s each on 16 vCPUs (AMD EPYC).", "optB88-vdW single point on a slab in our DFT code, with a search for lower electronic states, 2 runs (100 to 114 atoms): 78 to 111 s each on 16 vCPUs (AMD EPYC).", "RPBE single point on a slab in our DFT code, with a search for lower electronic states, 2 runs (100 to 114 atoms): 63 to 85 s each on 16 vCPUs (AMD EPYC).", "searches for saddles and their ends with a learned potential, and not DFT (114 atoms): 27 s on one shared H100.", "rev-vdW-DF2 force constants of an adsorbate by finite differences in our DFT code, 3 runs (114 atoms): 797 to 1,157 s each on 16 vCPUs (AMD EPYC)."]}